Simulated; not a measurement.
{"subject": "A step of wet etching: the Si–O bond of Si(OSiH₃)F₂–OSiH₃, attacked in water by H₃PO₄, with 2 further water molecules", "context": "The cluster is a free molecule that stands for one site of SiO₂, with no lattice to hold it. The etchant is met in hot phosphoric acid. Clusters and etchants are crossed systematically, so this needn't be a workable etch, and one step's rate isn't a film's etch rate.", "cluster_smiles": "F[Si:1](F)(O[SiH3])[O:2][SiH3]", "etchant_smiles": "[OH:3]P(O)(O)=O", "numbered_atoms": "1 is the centre, 2 leaves it, and 3 or an atom like it attacks. Protons on N, O, S and halogens are free to move, so the names are of the starting forms.", "total_charge": 0, "method": {"search": "A learned potential (OrbMol-v2), with a correction for the solvent that we fitted to DFT, searched at random for the complexes, intermediates and saddles, with protons passing directly or by way of the other molecules. It kept only paths on which the named etchant breaks the named bond, though a water may bind the centre too, and which leave the cluster's other bonds whole. So an attack by another of the molecules, on another bond or on a capping group may be faster. Most of that search ran on a quicker network that we taught to copy the potential, which then refined the lowest. All structures are closed shells, so no path by way of radicals, or of the solid's own electrons and holes, was searched.", "structures_and_vibrations": "B3LYP-D4 in PySCF, in a C-PCM continuum of water with SMD's radii (but at least 2 Å for metals), then converged the lowest candidates, followed each saddle downhill to both its ends by relaxations in short steps, and gave the vibrations, by differences of its forces. Its basis is def2-SVP on H to F, and def2-TZVP on heavier atoms without the main groups' f functions, with diffuse functions on N, chalcogens and halogens. Every structure, vibration and energy here is from DFT or beyond. ", "energies": "Final energies are single points by PySCF, in the def2-TZVPD basis with density fitting, in SMD's continuum of water at 25 °C, with SMD18's radii for Br and I and at least 2 Å for each metal. Elements past Kr have def2's scalar-relativistic core potentials, and there is no other relativity, no spin–orbit coupling and no counterpoise correction. The second continuum is C-PCM, with 1.2 times the van der Waals radii (1.32 Å for H, and at least 2.4 Å for metals) and no surface tensions. The values in a vacuum are on the same structures. There most ions with two or more negative charges don't bind their last electrons, which only the basis holds in. CCSD(T) is a composite estimate of its basis limit in a vacuum, with ωB97M-V's solvation energy added: Hartree–Fock in quadruple zeta, MP2's correlation extrapolated from triple and quadruple zeta (both by PySCF), and Psi4's DLPNO-CCSD(T) less its local MP2 in triple zeta, with its normal cut-offs, but for a tight one on pairs and looser ones on triples. The bases are jun-cc-pV(n+d)Z for H, B to F and Al to Cl, cc-pwCVnZ for the d block, and aug-cc-pwCVnZ less its highest diffuse shell for the heavier p block, with core potentials from Cu on. The d block's outer cores and the heavier p block's d shells are correlated, and other cores are frozen. On 14 small reactions of ours, the local approximation was 0.014 eV (0.6% of their mean size) from canonical CCSD(T) on average, and at most 0.04 eV (3%), and bound every complex a little too weakly.", "charges_and_bond_orders": "Charges, Wiberg's bond orders (both in intrinsic atomic orbitals) and frontier levels are ωB97M-V's in SMD. Atoms are numbered by their lines in that point's own structure, and angles are in degrees.", "free_energies": "A free energy adds to each method's energy the zero-point and thermal terms of a rigid rotor and harmonic oscillator, with Grimme's free-rotor entropy for soft modes, at 1 mol/L. Each state is the lowest arrangement that was found for it, with no symmetry number or entropy of conformers, so values are for one bond. Changes of conformer and of hydrogen bonds, the moves of protons away from an intermediate's centre or within the reactants' and products' complexes, and a metal's uptake of water are all taken to be fast.", "barriers_and_rates": "The barrier is the largest rise in free energy along the path, from the separate reactants, their complex, or any intermediate that is reached before that rise's top. B3LYP-D4, with estimated thermal terms, judges which minima off the path are so reached. But where such a minimum seemed deep enough to raise the barrier, and its way in lay within about 30 kJ/mol of that top, ωB97M-V at 25 °C settles it for all methods. Every method's barrier is along the path that is lowest by ωB97M-V, which needn't be its own lowest. Rates are Eyring's, with no tunnelling or recrossing. The continuum is that of pure water at 25 °C at every temperature, which is a rough stand-in for a hot or concentrated bath, and its own entropy is counted in the energy. Bringing molecules together costs a gas's entropy here, so a barrier from the separate reactants probably grows too fast with temperature, by roughly 15 kJ/mol in 100 K, and these rates give no reliable activation energy."}, "known_errors": "These calculations missed their check against measurements, in every method. On 31 measured rates of molecules in water, ωB97M-V's barriers are 13 kJ/mol (17%) off on average, which is over a hundredfold in rate. It orders 49 of 53 clearly different pairs of molecules' rates rightly, but its differences are about as far off as the measured ones are large. Against 19 etch rates of Si, Ge and their compounds, each taken as one site's barrier, it's 27 kJ/mol (30%) off, and orders only 16 of 21 clear pairs rightly, so it doesn't predict selectivities. Its 22 activation energies are 30 kJ/mol (51%) too low on average. No molecule tested an oxidation, fluoride's attack on Si, or any bond of Si or Ge but Si–O, and nothing tested HfO₂, ZrO₂, a low-k film or any III–V compound but AlN. For Si–O bonds, ωB97M-V's barriers are 13 kJ/mol (19%) too high on average for four methylsiloxanes with H₃O⁺ and OH⁻, but 30 (30%) too low against six etch rates of silica. In our own tests, three new searches in place of the one, with an earlier and less thorough way of following them up, moved 102 barriers by 4 kJ/mol (6%) on average, 13 of them by over 10, and by at most 26. Converging and vibrating the structures again in a triple-zeta basis on every atom moved 21 smaller cases' barriers by 1.2 kJ/mol (1.4%) on average, and by at most 4. The forces leave out the grid's response. Adding it, on a finer grid, moved 34 structures' free energies by 0.3 kJ/mol on average (0.4% of a typical barrier), and by at most 3.", "separate_reactants": {"about": "The zero of every level is the cluster alone at 1 mol/L, and the etchant together with its waters at 1 mol/L, each in the continuum. The etchant's waters are arranged as in a further search, for forms with fewer hydrogen bonds, whose softer vibrations lower the free energy. ", "cluster": {"centre": "Si2", "centre's_charge": 2.09, "centre's_neighbours": [{"atoms": "Si2–O6", "group": "O(Si), which leaves", "length_ang": 1.59, "bond_order": 0.78, "charge": -1.02, "hydrogen_bonds_accepted": 0}, {"atoms": "Si2–F1", "group": "F", "length_ang": 1.597, "bond_order": 0.64, "charge": -0.58, "hydrogen_bonds_accepted": 0, "angle_from_the_leaving_atom": 109}, {"atoms": "Si2–F3", "group": "F", "length_ang": 1.596, "bond_order": 0.64, "charge": -0.58, "hydrogen_bonds_accepted": 0, "angle_from_the_leaving_atom": 109}, {"atoms": "Si2–O4", "group": "O(Si)", "length_ang": 1.589, "bond_order": 0.78, "charge": -1.02, "hydrogen_bonds_accepted": 0, "angle_from_the_leaving_atom": 115}], "highest_filled_eV": -11.351, "lowest_empty_eV": 0.655, "imaginary_modes_counted_as_real_per_cm": ["36i"]}, "etchant_with_its_waters": {"molecules": "H₃PO₄ + 2 H₂O", "highest_filled_eV": -11.094}}, "mechanism": "associative: the centre takes a new group, and the bond breaks afterwards", "lowest_path_found": [{"point": "the reactants' complex", "molecules": "Si₃H₆O₂F₂ + H₃PO₄ + 2 H₂O", "free_energy_at_25_C_kJ_per_mol": {"ωB97M-V": 31.0, "PBE0-D3(BJ)": 33.1, "r²SCAN-D4": 29.6, "LC-ωPBE-D3(BJ)": 32.7, "ωB97M-V in C-PCM": 38.6}, "energy_without_thermal_terms_by_ωB97M-V_kJ_per_mol": -41.4, "centre": "Si2", "centre's_charge": 2.06, "centre's_neighbours": [{"atoms": "Si2–O6", "group": "O(Si), which leaves", "length_ang": 1.59, "bond_order": 0.77, "charge": -1.02, "hydrogen_bonds_accepted": 0}, {"atoms": "Si2–F1", "group": "F", "length_ang": 1.597, "bond_order": 0.64, "charge": -0.57, "hydrogen_bonds_accepted": 0, "angle_from_the_leaving_atom": 111}, {"atoms": "Si2–F3", "group": "F", "length_ang": 1.602, "bond_order": 0.64, "charge": -0.58, "hydrogen_bonds_accepted": 0, "angle_from_the_leaving_atom": 109}, {"atoms": "Si2–O4", "group": "O(Si)", "length_ang": 1.589, "bond_order": 0.78, "charge": -1.01, "hydrogen_bonds_accepted": 0, "angle_from_the_leaving_atom": 115}]}, {"point": "saddle 1", "what": "Between the two ends of its descents, Si2–O12 forms.", "unstable_mode_per_cm": "89i", "that_mode_mostly_changes": ["Si2–O12"], "free_energy_at_25_C_kJ_per_mol": {"ωB97M-V": 28.3, "PBE0-D3(BJ)": 31.9, "r²SCAN-D4": 29.1, "LC-ωPBE-D3(BJ)": 29.4, "ωB97M-V in C-PCM": 36.7}, "energy_without_thermal_terms_by_ωB97M-V_kJ_per_mol": -47.6, "note": "By ωB97M-V, with the thermal terms, it lies under a neighbouring minimum, and so is no barrier from that side.", "centre": "Si2", "centre's_charge": 2.0, "centre's_neighbours": [{"atoms": "Si2–O6", "group": "O(Si), which leaves", "length_ang": 1.619, "bond_order": 0.74, "charge": -1.02, "hydrogen_bonds_accepted": 0}, {"atoms": "Si2–F1", "group": "F", "length_ang": 1.621, "bond_order": 0.6, "charge": -0.57, "hydrogen_bonds_accepted": 1, "angle_from_the_leaving_atom": 117}, {"atoms": "Si2–F3", "group": "F", "length_ang": 1.642, "bond_order": 0.57, "charge": -0.62, "hydrogen_bonds_accepted": 0, "angle_from_the_leaving_atom": 98}, {"atoms": "Si2–O4", "group": "O(Si)", "length_ang": 1.62, "bond_order": 0.74, "charge": -1.01, "hydrogen_bonds_accepted": 0, "angle_from_the_leaving_atom": 121}, {"atoms": "Si2–O12", "group": "O(P)", "length_ang": 2.154, "bond_order": 0.25, "charge": -0.98, "hydrogen_bonds_accepted": 0, "angle_from_the_leaving_atom": 84}]}, {"point": "intermediate 1", "what": "an adduct", "molecules": "Si₃H₉PO₆F₂ + 2 H₂O", "free_energy_at_25_C_kJ_per_mol": {"ωB97M-V": 33.2, "PBE0-D3(BJ)": 32.2, "r²SCAN-D4": 26.8, "LC-ωPBE-D3(BJ)": 31.4, "ωB97M-V in C-PCM": 31.5}, "energy_without_thermal_terms_by_ωB97M-V_kJ_per_mol": -44.1, "centre": "Si2", "centre's_charge": 1.97, "centre's_neighbours": [{"atoms": "Si2–O6", "group": "O(Si), which leaves", "length_ang": 1.66, "bond_order": 0.68, "charge": -1.0, "hydrogen_bonds_accepted": 1}, {"atoms": "Si2–F1", "group": "F", "length_ang": 1.628, "bond_order": 0.61, "charge": -0.59, "hydrogen_bonds_accepted": 0, "angle_from_the_leaving_atom": 119}, {"atoms": "Si2–F3", "group": "F", "length_ang": 1.707, "bond_order": 0.5, "charge": -0.61, "hydrogen_bonds_accepted": 0, "angle_from_the_leaving_atom": 92}, {"atoms": "Si2–O4", "group": "O(Si)", "length_ang": 1.67, "bond_order": 0.66, "charge": -1.0, "hydrogen_bonds_accepted": 1, "angle_from_the_leaving_atom": 120}, {"atoms": "Si2–O12", "group": "O(P)", "length_ang": 1.803, "bond_order": 0.48, "charge": -0.96, "hydrogen_bonds_accepted": 0, "angle_from_the_leaving_atom": 90}]}, {"point": "saddle 2", "what": "Between the two ends of its descents, H27 moves from O14 to O6.", "unstable_mode_per_cm": "525i", "that_mode_mostly_changes": ["O6–H27", "O14–H27"], "free_energy_at_25_C_kJ_per_mol": {"ωB97M-V": 55.9, "PBE0-D3(BJ)": 52.9, "r²SCAN-D4": 47.5, "LC-ωPBE-D3(BJ)": 50.9, "ωB97M-V in C-PCM": 63.1}, "energy_without_thermal_terms_by_ωB97M-V_kJ_per_mol": -19.3, "note": "By ωB97M-V, with the thermal terms, it lies under a neighbouring minimum, and so is no barrier from that side.", "centre": "Si2", "centre's_charge": 1.98, "centre's_neighbours": [{"atoms": "Si2–O6", "group": "O(Si), which leaves", "length_ang": 1.819, "bond_order": 0.47, "charge": -0.91, "hydrogen_bonds_accepted": 1}, {"atoms": "Si2–F1", "group": "F", "length_ang": 1.682, "bond_order": 0.53, "charge": -0.62, "hydrogen_bonds_accepted": 0, "angle_from_the_leaving_atom": 178}, {"atoms": "Si2–F3", "group": "F", "length_ang": 1.629, "bond_order": 0.61, "charge": -0.59, "hydrogen_bonds_accepted": 0, "angle_from_the_leaving_atom": 88}, {"atoms": "Si2–O4", "group": "O(Si)", "length_ang": 1.646, "bond_order": 0.69, "charge": -1.01, "hydrogen_bonds_accepted": 0, "angle_from_the_leaving_atom": 87}, {"atoms": "Si2–O12", "group": "O(P)", "length_ang": 1.681, "bond_order": 0.62, "charge": -0.97, "hydrogen_bonds_accepted": 0, "angle_from_the_leaving_atom": 92}], "other_changing_bonds": [{"atoms": "O6–H27", "length_ang": 1.216, "bond_order": 0.4}, {"atoms": "O14–H27", "length_ang": 1.201, "bond_order": 0.42}]}, {"point": "intermediate 2", "what": "an adduct", "molecules": "Si₃H₉PO₆F₂ + 2 H₂O", "free_energy_at_25_C_kJ_per_mol": {"ωB97M-V": 56.7, "PBE0-D3(BJ)": 55.6, "r²SCAN-D4": 51.9, "LC-ωPBE-D3(BJ)": 53.7, "ωB97M-V in C-PCM": 58.8}, "energy_without_thermal_terms_by_ωB97M-V_kJ_per_mol": -23.5, "centre": "Si2", "centre's_charge": 1.99, "centre's_neighbours": [{"atoms": "Si2–O6", "group": "OH(Si), which leaves", "length_ang": 1.867, "bond_order": 0.42, "charge": -0.85, "hydrogen_bonds_accepted": 0}, {"atoms": "Si2–F1", "group": "F", "length_ang": 1.691, "bond_order": 0.52, "charge": -0.6, "hydrogen_bonds_accepted": 1, "angle_from_the_leaving_atom": 179}, {"atoms": "Si2–F3", "group": "F", "length_ang": 1.616, "bond_order": 0.63, "charge": -0.58, "hydrogen_bonds_accepted": 0, "angle_from_the_leaving_atom": 88}, {"atoms": "Si2–O4", "group": "O(Si)", "length_ang": 1.634, "bond_order": 0.71, "charge": -1.01, "hydrogen_bonds_accepted": 0, "angle_from_the_leaving_atom": 86}, {"atoms": "Si2–O12", "group": "O(P)", "length_ang": 1.661, "bond_order": 0.64, "charge": -0.97, "hydrogen_bonds_accepted": 0, "angle_from_the_leaving_atom": 90}]}, {"point": "saddle 3", "what": "Between the two ends of its descents, Si2–O6 breaks.", "unstable_mode_per_cm": "147i", "that_mode_mostly_changes": ["Si2–O6"], "free_energy_at_25_C_kJ_per_mol": {"ωB97M-V": 63.6, "PBE0-D3(BJ)": 66.7, "r²SCAN-D4": 64.3, "LC-ωPBE-D3(BJ)": 65.3, "ωB97M-V in C-PCM": 71.3}, "energy_without_thermal_terms_by_ωB97M-V_kJ_per_mol": -13.6, "centre": "Si2", "centre's_charge": 2.04, "centre's_neighbours": [{"atoms": "Si2–O6", "group": "OH(Si), which leaves", "length_ang": 2.338, "bond_order": 0.18, "charge": -0.87, "hydrogen_bonds_accepted": 0}, {"atoms": "Si2–F1", "group": "F", "length_ang": 1.627, "bond_order": 0.6, "charge": -0.6, "hydrogen_bonds_accepted": 0, "angle_from_the_leaving_atom": 176}, {"atoms": "Si2–F3", "group": "F", "length_ang": 1.597, "bond_order": 0.65, "charge": -0.57, "hydrogen_bonds_accepted": 0, "angle_from_the_leaving_atom": 79}, {"atoms": "Si2–O4", "group": "O(Si)", "length_ang": 1.605, "bond_order": 0.75, "charge": -1.01, "hydrogen_bonds_accepted": 0, "angle_from_the_leaving_atom": 79}, {"atoms": "Si2–O12", "group": "O(P)", "length_ang": 1.622, "bond_order": 0.7, "charge": -0.97, "hydrogen_bonds_accepted": 0, "angle_from_the_leaving_atom": 83}]}, {"point": "the products' complex", "molecules": "Si₂H₅PO₅F₂ + SiH₄O + 2 H₂O", "free_energy_at_25_C_kJ_per_mol": {"ωB97M-V": 36.2, "PBE0-D3(BJ)": 29.5, "r²SCAN-D4": 29.4, "LC-ωPBE-D3(BJ)": 34.2, "ωB97M-V in C-PCM": 39.2}, "energy_without_thermal_terms_by_ωB97M-V_kJ_per_mol": -34.1, "centre": "Si2", "centre's_charge": 2.09, "centre's_neighbours": [{"atoms": "Si2–O6", "group": "OH(Si), which leaves", "length_ang": 3.91, "bond_order": 0, "charge": -0.89, "hydrogen_bonds_accepted": 1}, {"atoms": "Si2–F1", "group": "F", "length_ang": 1.589, "bond_order": 0.66, "charge": -0.57, "hydrogen_bonds_accepted": 0}, {"atoms": "Si2–F3", "group": "F", "length_ang": 1.589, "bond_order": 0.65, "charge": -0.57, "hydrogen_bonds_accepted": 0}, {"atoms": "Si2–O4", "group": "O(Si)", "length_ang": 1.583, "bond_order": 0.8, "charge": -1.01, "hydrogen_bonds_accepted": 0}, {"atoms": "Si2–O8", "group": "O(P)", "length_ang": 1.62, "bond_order": 0.72, "charge": -0.98, "hydrogen_bonds_accepted": 0}], "imaginary_modes_counted_as_real_per_cm": ["30i"]}], "barrier": {"at_25_C_kJ_per_mol": {"ωB97M-V": 63.6, "PBE0-D3(BJ)": 66.7, "r²SCAN-D4": 64.3, "LC-ωPBE-D3(BJ)": 65.3, "ωB97M-V in C-PCM": 71.3}, "range_over_the_methods_kJ_per_mol": 7.7, "that_range_as_percent_of_ωB97M-V's_barrier": 12, "by_ωB97M-V_it_runs": "from the separate reactants to saddle 3", "its_parts_by_ωB97M-V_kJ_per_mol": {"energy_in_a_vacuum": 10.5, "the_continuum": -24.1, "zero_point_energy": 11.6, "thermal_enthalpy": -4.3, "minus_T_times_entropy": 69.9}, "the_same_rise_by_the_structures'_B3LYP-D4_kJ_per_mol": 59.0}, "rates": [{"celsius": 25, "barrier_by_ωB97M-V_kJ_per_mol": 63.6, "log10_of_the_rate_per_second_with_1_mol_per_L_of_etchant": {"ωB97M-V": 1.6, "PBE0-D3(BJ)": 1.1, "r²SCAN-D4": 1.5, "LC-ωPBE-D3(BJ)": 1.4, "ωB97M-V in C-PCM": 0.3}, "log10_of_the_dilute_rate_constant_from_the_separate_reactants_by_ωB97M-V_L_per_mol_s": 1.6}, {"celsius": 80, "barrier_by_ωB97M-V_kJ_per_mol": 75.8, "log10_of_the_rate_per_second_with_1_mol_per_L_of_etchant": {"ωB97M-V": 1.7, "PBE0-D3(BJ)": 1.2, "r²SCAN-D4": 1.6, "LC-ωPBE-D3(BJ)": 1.4, "ωB97M-V in C-PCM": 0.5}}, {"celsius": 160, "barrier_by_ωB97M-V_kJ_per_mol": 93.2, "log10_of_the_rate_per_second_with_1_mol_per_L_of_etchant": {"ωB97M-V": 1.7, "PBE0-D3(BJ)": 1.4, "r²SCAN-D4": 1.6, "LC-ωPBE-D3(BJ)": 1.5, "ωB97M-V in C-PCM": 0.8}}], "another_path": {"mechanism": "associative: the centre takes a new group, and the bond breaks afterwards", "points": ["the reactants' complex", "saddle 1", "intermediate 1", {"point": "saddle 4", "what": "Between the two ends of its descents, Si2–O6 breaks and H23 moves from O12 to O6.", "unstable_mode_per_cm": "258i", "that_mode_mostly_changes": ["O12–H23", "O6–H23"], "free_energy_at_25_C_kJ_per_mol": {"ωB97M-V": 72.3, "PBE0-D3(BJ)": 64.8, "r²SCAN-D4": 58.5, "LC-ωPBE-D3(BJ)": 66.5, "ωB97M-V in C-PCM": 81.7}, "energy_without_thermal_terms_by_ωB97M-V_kJ_per_mol": -0.2, "centre": "Si2", "centre's_charge": 1.98, "centre's_neighbours": [{"atoms": "Si2–O6", "group": "OH(Si), which leaves", "length_ang": 1.923, "bond_order": 0.39, "charge": -0.88, "hydrogen_bonds_accepted": 1}, {"atoms": "Si2–F1", "group": "F", "length_ang": 1.669, "bond_order": 0.55, "charge": -0.62, "hydrogen_bonds_accepted": 0, "angle_from_the_leaving_atom": 178}, {"atoms": "Si2–F3", "group": "F", "length_ang": 1.622, "bond_order": 0.61, "charge": -0.58, "hydrogen_bonds_accepted": 0, "angle_from_the_leaving_atom": 86}, {"atoms": "Si2–O4", "group": "O(Si)", "length_ang": 1.635, "bond_order": 0.7, "charge": -1.01, "hydrogen_bonds_accepted": 0, "angle_from_the_leaving_atom": 87}, {"atoms": "Si2–O11", "group": "O(P)", "length_ang": 1.662, "bond_order": 0.66, "charge": -0.97, "hydrogen_bonds_accepted": 0, "angle_from_the_leaving_atom": 89}], "other_changing_bonds": [{"atoms": "O6–H23", "length_ang": 1.121, "bond_order": 0.5}, {"atoms": "O12–H23", "length_ang": 1.308, "bond_order": 0.32}]}, "the products' complex"], "barrier_at_25_C_kJ_per_mol": {"ωB97M-V": 72.3, "PBE0-D3(BJ)": 64.8, "r²SCAN-D4": 58.5, "LC-ωPBE-D3(BJ)": 66.5, "ωB97M-V in C-PCM": 81.7}}, "net_reaction": {"about": "That bond's reaction with the neutral reagent, between separate molecules in the continuum with no explicit water, each at 1 mol/L but for water, which is pure. Against eight measured equilibria, ωB97M-V's net reactions are 28 kJ/mol (109%) too favourable for the four in which HF replaces a borate's OH, and 6 (47%) off on average for the rest.", "smiles": "F[Si](F)(O[SiH3])O[SiH3] + O=P(O)(O)O >> O=P(O)(O)O[Si](F)(F)O[SiH3] + O[SiH3]", "free_energy_at_25_C_kJ_per_mol": {"ωB97M-V": 22.4, "PBE0-D3(BJ)": 22.9, "r²SCAN-D4": 22.5, "LC-ωPBE-D3(BJ)": 22.6, "CCSD(T)": 23.3, "ωB97M-V in C-PCM": 24.5}, "energy_without_thermal_terms_by_ωB97M-V_kJ_per_mol": 15.6}, "other_saddles_or_held_points": {"about": "These are the structures' own B3LYP-D4 energies, with no thermal terms, above the reactants' complex. None is on the paths above.", "list": [{"between": ["an adduct", "an adduct"], "is_a_saddle": true, "energy_kJ_per_mol": 33.3, "changing_bonds_ang": ["O–H 1.24", "O–H 1.18"]}, {"between": ["intermediate 1", "an adduct"], "is_a_saddle": true, "energy_kJ_per_mol": 40.6, "changing_bonds_ang": ["Si–O 2.86"]}, {"between": ["the products' complex", "an adduct"], "is_a_saddle": true, "energy_kJ_per_mol": 49.9, "changing_bonds_ang": ["Si–O 2.88"]}]}, "starts_in_the_search": 10262, "series": ["Si–OSiH₃, with F or OSiH₃ on the centre, in which what changes is the number of OSiH₃ groups on the centre", "Si(OSiH₃)–OSiH₃, with OH or F on the centre, in which what changes is the number of F groups on the centre", "Si(OSiH₃)F₂–OSiH₃ with each etchant"], "structures_ang": {"the separate cluster": ["F 0.261 2.665 0.626", "Si -0.542 1.388 0.104", "F -1.991 1.951 -0.260", "O 0.155 0.840 -1.214", "Si 0.895 -0.224 -2.245", "O -0.681 0.331 1.283", "Si -0.407 -1.057 2.145", "H 0.279 -0.064 -3.579", "H 0.693 -1.600 -1.737", "H 2.336 0.105 -2.293", "H 0.588 -1.880 1.422", "H 0.105 -0.674 3.479", "H -1.691 -1.781 2.269"], "the reactants' complex": ["F 0.244 1.896 1.080", "Si -0.935 2.026 0.010", "F -1.697 3.363 0.454", "O -0.355 2.276 -1.447", "Si 0.501 1.890 -2.812", "O -1.939 0.800 0.132", "Si -3.124 -0.092 0.871", "O 0.835 -0.416 -0.807", "P 0.120 -1.809 -0.751", "O -0.852 -1.984 -1.846", "O 1.367 -2.807 -0.800", "O -0.558 -1.995 0.649", "O 2.685 0.041 0.994", "O 0.853 -1.226 2.661", "H 0.343 3.040 -3.731", "H 1.930 1.716 -2.477", "H -0.058 0.674 -3.436", "H -3.450 -1.240 0.004", "H -4.314 0.778 1.026", "H -2.660 -0.535 2.203", "H 1.570 -0.242 -0.139", "H -0.016 -1.704 1.467", "H 1.144 -3.748 -0.691", "H 2.884 0.983 1.118", "H 3.542 -0.392 0.849", "H 0.372 -0.581 3.204", "H 1.566 -0.714 2.216"], "saddle 1": ["F -1.763 -1.762 -0.566", "Si -1.560 -0.359 -1.352", "F -2.651 -0.717 -2.527", "O -2.305 0.955 -0.766", "Si -2.070 2.164 0.340", "O -0.253 -0.231 -2.300", "Si 1.335 0.233 -2.229", "O 1.277 -1.849 1.281", "P 0.358 -0.617 1.499", "O 1.170 0.391 2.356", "O -0.790 -1.174 2.434", "O -0.160 0.011 0.242", "O 0.486 -3.565 -0.454", "O 2.097 2.467 1.195", "H -2.089 1.629 1.721", "H -0.803 2.884 0.082", "H -3.208 3.096 0.165", "H 2.141 -0.723 -1.441", "H 1.460 1.599 -1.674", "H 1.814 0.231 -3.631", "H 0.967 -2.556 0.603", "H 1.556 1.212 1.869", "H -1.490 -0.534 2.657", "H -0.432 -3.302 -0.641", "H 0.427 -4.469 -0.104", "H 1.519 2.684 0.444", "H 2.968 2.303 0.798"], "intermediate 1": ["F -1.028 2.037 -0.881", "Si -0.969 0.656 -0.021", "F -2.288 1.203 0.914", "O -0.009 0.558 1.341", "Si -0.352 0.907 2.942", "O -1.822 -0.669 -0.545", "Si -3.402 -1.121 -0.250", "O 2.278 -0.430 0.503", "P 1.828 -0.399 -0.999", "O 1.879 -1.810 -1.617", "O 2.857 0.420 -1.805", "O 0.421 0.172 -1.062", "O 3.383 2.772 -1.011", "O -0.420 -2.820 -1.697", "H 0.905 0.621 3.670", "H -0.709 2.334 3.098", "H -1.435 0.036 3.447", "H -4.344 -0.090 -0.741", "H -3.618 -1.377 1.191", "H -3.595 -2.376 -1.010", "H 1.531 -0.091 1.074", "H 3.818 2.773 -0.143", "H -0.955 -2.086 -1.315", "H 2.565 3.280 -0.881", "H 3.068 1.374 -1.462", "H 0.953 -2.304 -1.646", "H -0.540 -3.570 -1.092"], "saddle 2": ["F -0.560 -0.940 2.638", "Si -0.016 0.145 1.472", "F 0.022 1.333 2.586", "O 1.272 -0.800 1.074", "Si 1.895 -2.271 1.501", "O 0.610 1.354 0.265", "Si 1.953 1.135 -0.723", "O -3.590 -0.427 -0.582", "P -2.250 0.413 -0.639", "O -1.410 -0.049 -1.868", "O -2.605 1.850 -0.726", "O -1.477 0.001 0.652", "O -0.151 -2.276 -1.701", "O -0.643 3.402 0.035", "H 2.382 -2.234 2.900", "H 0.880 -3.339 1.352", "H 3.029 -2.527 0.584", "H 1.985 2.360 -1.556", "H 3.195 1.053 0.073", "H 1.803 -0.046 -1.595", "H -3.481 -1.393 -0.508", "H -0.926 -0.950 -1.813", "H -1.509 2.986 -0.261", "H 0.789 -2.111 -1.882", "H -0.425 -2.926 -2.367", "H -0.807 3.835 0.891", "H 0.034 2.423 0.195"], "intermediate 2": ["F -0.379 -0.994 2.155", "Si 0.256 0.210 1.150", "F 0.409 1.227 2.396", "O 1.489 -0.725 0.627", "Si 1.989 -2.303 0.726", "O 0.974 1.542 0.057", "Si 2.424 1.422 -0.827", "O -3.074 -0.716 -0.864", "P -1.899 0.289 -1.055", "O -0.863 -0.331 -2.083", "O -2.319 1.620 -1.541", "O -1.187 0.334 0.336", "O -2.597 -2.373 1.043", "O -0.548 3.446 -0.510", "H 2.352 -2.637 2.122", "H 0.910 -3.200 0.253", "H 3.173 -2.422 -0.151", "H 2.544 2.749 -1.469", "H 3.546 1.191 0.101", "H 2.324 0.367 -1.851", "H -2.919 -1.421 -0.131", "H -0.635 -1.270 -1.955", "H -1.301 2.939 -0.903", "H -1.823 -1.989 1.502", "H -2.303 -3.244 0.732", "H -0.910 3.904 0.266", "H 0.366 2.385 -0.127"], "saddle 3": ["F 0.372 0.287 -3.255", "Si -0.325 0.316 -1.785", "F -1.719 0.965 -2.217", "O -0.305 -1.239 -1.384", "Si 0.164 -2.760 -1.855", "O -1.463 0.357 0.257", "Si -1.712 -0.991 1.205", "O 2.968 2.117 -0.351", "P 1.607 1.829 0.139", "O 0.927 3.102 0.743", "O 1.500 0.740 1.254", "O 0.664 1.366 -1.043", "O -1.640 2.847 1.276", "O 2.354 -1.625 0.680", "H 0.131 -3.615 -0.650", "H 1.527 -2.711 -2.427", "H -0.795 -3.259 -2.866", "H -2.559 -1.951 0.463", "H -2.411 -0.545 2.434", "H -0.435 -1.639 1.574", "H -2.215 3.468 0.798", "H -1.600 1.253 0.655", "H 1.862 -0.187 1.033", "H -0.049 3.031 0.977", "H -1.889 2.925 2.212", "H 3.251 -1.807 1.002", "H 1.788 -2.274 1.128"], "the products' complex": ["F -3.379 -1.245 -0.525", "Si -1.869 -1.031 -0.080", "F -1.666 -1.973 1.183", "O -0.872 -1.444 -1.239", "Si 0.244 -1.197 -2.447", "O 1.727 -0.796 1.436", "Si 2.296 -2.286 0.997", "O -1.740 0.513 0.392", "P -0.624 1.663 0.499", "O 0.652 1.153 -0.067", "O -1.240 2.903 -0.196", "O -0.600 2.077 1.993", "O 0.420 0.321 3.519", "O -1.692 2.759 -2.712", "H 1.598 -1.194 -1.859", "H 0.097 -2.320 -3.397", "H -0.042 0.090 -3.115", "H 3.491 -2.167 0.126", "H 2.658 -2.965 2.262", "H 1.261 -3.075 0.285", "H 0.971 -0.185 2.868", "H 1.427 -0.114 0.779", "H -1.392 2.842 -1.211", "H -0.178 1.390 2.648", "H 1.046 0.692 4.161", "H -1.189 2.031 -3.116", "H -1.403 3.556 -3.186"], "saddle 4": ["F -0.588 -2.377 -1.468", "Si -0.644 -0.986 -0.548", "F -0.762 -1.834 0.830", "O -2.012 -0.411 -1.235", "Si -3.089 -0.844 -2.416", "O -0.682 0.577 0.573", "Si -2.121 1.342 1.039", "O 2.065 1.188 -2.456", "P 1.926 0.645 -0.973", "O 3.239 0.102 -0.488", "O 0.876 -0.538 -1.049", "O 1.286 1.757 -0.165", "O 1.077 -0.162 2.867", "O 3.387 -0.567 1.903", "H -3.736 -2.132 -2.075", "H -4.105 0.230 -2.475", "H -2.397 -0.957 -3.721", "H -3.082 0.296 1.436", "H -1.760 2.190 2.197", "H -2.643 2.183 -0.057", "H 2.611 0.642 -3.050", "H 2.440 -0.407 2.308", "H 0.180 1.243 0.308", "H 0.731 -0.950 3.316", "H 0.438 0.028 2.152", "H 3.353 -0.280 0.881", "H 4.012 0.020 2.363"]}, "run_times": ["search by a learned potential (OrbMol-v2) plus a model of solvation (27 atoms): 783 s on 32 vCPUs (AMD EPYC).", "convergence of saddles, with the descents to their ends, by B3LYP-D4 in C-PCM water, in PySCF, 7 runs (27 atoms): 394 to 1,481 s each on 16 vCPUs (AMD EPYC, Intel Xeon).", "relaxation of the lowest candidates by B3LYP-D4 in C-PCM water, in PySCF, 5 runs (27 atoms): 66 to 842 s each on 16 vCPUs (AMD EPYC).", "vibrations by B3LYP-D4 in C-PCM water, in PySCF, 8 runs (27 atoms): 563 to 838 s each on 32 vCPUs (AMD EPYC, Intel Xeon).", "def2-TZVPD single points in PySCF, in four functionals in SMD water, and in ωB97M-V also in C-PCM and a vacuum, 12 runs (27 atoms): 548 to 950 s each on 8 vCPUs (AMD EPYC, Intel Xeon).", "search by a learned potential (OrbMol-v2) plus a model of solvation, 3 runs (13 to 15 atoms): 125 to 445 s each on 16 vCPUs (AMD EPYC).", "relaxation of the lowest candidates by B3LYP-D4 in C-PCM water, in PySCF, 4 runs (6 to 14 atoms): 17 to 272 s each on 4 vCPUs (AMD EPYC).", "vibrations by B3LYP-D4 in C-PCM water, in PySCF, 3 runs (13 to 15 atoms): 88 to 302 s each on 16 vCPUs (AMD EPYC, Intel Xeon).", "search by a learned potential (OrbMol-v2) plus a model of solvation, 2 runs (6 to 8 atoms): 18 to 161 s each on 4 vCPUs (AMD EPYC).", "vibrations by B3LYP-D4 in C-PCM water, in PySCF, 2 runs (6 to 8 atoms): 21 to 79 s each on 4 vCPUs (AMD EPYC).", "relaxation of the lowest candidates by B3LYP-D4 in C-PCM water, in PySCF (15 atoms): 228 s on 8 vCPUs (AMD EPYC).", "def2-TZVPD single points in PySCF, in four functionals in SMD water, and in ωB97M-V also in C-PCM and a vacuum, 5 runs (6 to 15 atoms): 39 to 317 s each on 4 vCPUs (AMD EPYC, Intel Xeon)."]}